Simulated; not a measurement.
{"formula": "LaPdAuSn", "space_group": "P6_3mc", "property": "Mössbauer parameters", "of": {"nucleus": "119Sn"}, "method": {"name": "r²SCAN", "program": "dft", "known_error": "In our tests its isomer shifts missed 27 measured ones by 0.12 mm/s on average, and its splittings were typically a quarter off, and too large for tin(II)."}, "notes": ["The parameters are for atoms at rest. Velocities are for the γ ray of 23.87 keV. The splitting has the sign of eQVzz, for the excited level's tabulated quadrupole moment Q of −132 mb (Stone, IAEA, INDC(NDS)-0833, 2021).", "The isomer shift is against CaSnO₃ or SnO₂, from the density at the nucleus by a straight line that is fitted to the measured shifts of 27 sites. How well it ranks similar crystals hasn't been tested.", "Spin–orbit coupling is left out, which can move the gradients at and beside Au and Sn. In our tests it moved some heavy elements' by next to nothing, and Bi's in Bi₂Se₃ by over half."], "structure": {"cell": {"a": 4.709, "c": 9.591}, "sites": [["La", "2b", "1/3", "2/3", 0], ["Pd", "2b", "1/3", "2/3", 0.3363], ["Au", "2b", "1/3", "2/3", 0.663], ["Sn", "2a", 0, 0, 0.2659]], "relaxed_in": "r²SCAN", "starting_structure": "a calculated one from the Open Quantum Materials Database"}, "values": {"sites": {"Sn": {"isomer_shift_mm_per_s": 1.78, "quadrupole_splitting_mm_per_s": -0.07, "Vzz_1e21_V_per_m2": 0.87, "asymmetry": 0, "Vzz_axis": "along c"}}}, "ground_state": {"method": "r²SCAN", "program": "dft", "energy_above_hull_meV_per_atom": 65, "magnetic_order": "none"}, "notes_on_the_results": {"notes": ["By Löwdin's projections, Sn's valence shell holds 1.44 s and 3.01 p electrons, of which the p orbital along the axis of Vzz holds 1.02 electrons, and the two across it 1.00 each on average. These counts move charge from anions to cations, so they compare only between sites with like neighbours, and to about 0.03 electron. In our tests an imbalance of under 0.2 electron followed the gradient poorly. In a few test crystals an s electron was worth about +3.6 mm/s of shift, and a p electron −0.4."]}, "run_times": {"this_property": ["r²SCAN single point with electric field gradients (8 atoms, 2,601 k-points): 16 s on 16 vCPUs (AMD EPYC).", "r²SCAN single point with electric field gradients (8 atoms, 1,372 k-points): 58 s on 4 vCPUs (Intel Xeon).", "r²SCAN single point (8 atoms, 726 k-points): 49 s on 4 vCPUs (Intel Xeon).", "Together these used 11 vCPU-minutes."]}}